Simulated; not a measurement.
{"formula": "NaAuPaTe3", "space_group": "P2_1/m", "property": "magnetic ordering temperature, exchange couplings and magnons", "method": {"name": "r²SCAN linear response, with a classical Monte Carlo", "program": "The DFT code and UppASD 6.0.2", "known_error": "Our tests had too few crystals with such spins to give its error."}, "notes": ["These values belong to the calculated collinear order, which may well not be the real one, and another order would have others.", "The spins are turned slightly, with all the electrons free to relax, and the energy is mapped on E = −Σ J e·e over pairs of unit vectors, so a positive J favours parallel spins.", "The response is on a k-mesh of 48 points, with 252 empty bands and a smearing of 0.05 eV.", "The Curie–Weiss temperature is much rougher than an ordering temperature, and can have the wrong sign where couplings compete.", "With the same couplings, quantum spins S would have mean-field and Curie–Weiss temperatures (S + 1)/S times as large as these classical ones.", "The remaining notes are on the crystal's structure and ground state.", "Few compounds of Pa have been made, so a missing competing phase is likelier than usual.", "A partly filled 5f shell has several states in r²SCAN, and a calculation can end in one that is up to 0.1 eV per atom above the lowest, with another gap and another ranking of the magnetic orders.", "The ground state's band edges weren't searched for again with spin–orbit coupling, so its gap with that may be too wide. The ground state's two gaps alone don't show whether spin–orbit coupling has inverted the bands.", "Without spin–orbit coupling, a narrow gap in r²SCAN+rVV10 of a compound of Sb, Te, Hg or Tl can be too wide as well as too narrow.", "With spin–orbit coupling a gap in r²SCAN+rVV10 is usually too narrow, unless the bands are inverted, so it needn't be nearer the real one than the gap without.", "r²SCAN+rVV10 can choose the wrong magnetic order, or give one to a crystal that really has none."], "caution": "Some of these results are doubtful; see the notes after them.", "structure": {"cell": {"a": 8.424, "b": 4.361, "c": 10.355, "beta": 105.64}, "sites": [["Na", "2e", 0.2274, 0.25, 0.2884], ["Au", "2e", 0.1012, 0.25, 0.5893], ["Pa", "2e", 0.6896, 0.25, 0.1753], ["Te", "2e", 0.062, 0.25, 0.8465], ["Te", "2e", 0.5835, 0.25, 0.8574], ["Te", "2e", 0.722, 0.25, 0.4731]], "relaxed_in": "r²SCAN+rVV10", "starting_structure": "a calculated one from the Alexandria database"}, "values": {"neel_temperature_K": null}, "ground_state": {"method": "r²SCAN+rVV10", "program": "dft", "energy_above_hull_meV_per_atom": 42, "magnetic_order": "antiferromagnetic"}, "notes_on_the_results": {"notes": ["Because of the f moments of Pa, none of the figures below is given as a value.", "In this calculation it is an insulator, with a gap of 0.56 eV. That is judged on a k-mesh, between whose points so narrow a gap may close. Its spins are Pa 1.02 μB, with what they induce around them. Spin–orbit coupling is left out, and the functional describes the f moments of Pa badly, so what follows may be far from the truth.", "The chief couplings in meV, each with the first atom's number of such neighbours and how their spins lie: Pa–Pa −0.21 (2 at 4.36 Å, opposed), −1.02 (2 at 4.68 Å, half opposed), +0.06 (2 at 7.45 Å, half opposed), −0.06 (2 at 7.64 Å, half opposed), −0.10 (2 at 8.42 Å, parallel), −0.16 (2 at 8.72 Å, parallel).", "All of one atom's couplings add up to: Pa +0.06 meV. In such a sum each counts as positive where it favours this order. The model fades them out between 7 and 14 Å, and each sum is of the faded ones, though the chief couplings are given whole. Couplings that aren't listed change these sums markedly. Pairs that the crystal's symmetry relates have different couplings in this order, which no Heisenberg model on a rigid lattice would give. The couplings are therefore averaged, and then add up to: Pa −0.11 meV. In the model, parallel spins lie 1.4 meV per spin above this order, with the structure held.", "Cooled in UppASD, the model ends in a spiral or canted state, 1.1 meV per spin below this order. In that state the Pa–Pa pairs at 4.68 Å that are parallel in this order have a mean cosine of −0.75, and the Pa–Pa pairs at 8.72 Å that are parallel in this order have a mean cosine of −0.97. That is for the averaged couplings. With those that were calculated, a small turn lowers this order's energy markedly, so a canted state or another order may lie lower.", "In a classical Monte Carlo (UppASD) the cooled state orders at 3.3 K, against 8.2 K in mean field. That state isn't the collinear order that was calculated. Couplings from small turns may not hold so far from the calculated order, so they suggest only that turning some spins would lower it. The order's stiffness depends on distant couplings, which fade out of the model between 7 and 14 Å, so the Monte Carlo's figure is rough. The Curie–Weiss temperature is −11 K for these classical spins.", "In our tests this response put near neighbours' couplings up to about 4 meV too far in favour of the order that it started from. With couplings as weak as these, that can decide whether the order is stable, and raise its temperature and its magnons' energies and speeds.", "The remaining notes are on the crystal's structure and ground state.", "The ground state's moments on protactinium are the spins alone, without the orbital moments that spin–orbit coupling brings. The real moments on protactinium, and their order, may be quite different, or they may vanish.", "Against the structure on which the magnetic orders were first compared, the lowest one's relaxation strains the crystal by up to 2.1% and shifts atoms by up to 0.09 Å."]}, "run_times": {"this_property": ["r²SCAN single point (24 atoms, 24 k-points, spin-polarised, light settings): 14 s on 16 vCPUs (AMD EPYC).", "r²SCAN single point with exchange couplings (24 atoms, 48 k-points, spin-polarised): 15 min on 32 vCPUs (AMD EPYC).", "UppASD, classical Heisenberg Monte Carlo temperature scan with the model's ground state (4 spins and 128 couplings per cell, supercells of some thousands of spins): 30 s on 16 vCPUs (Intel Xeon).", "Together these used 8.0 vCPU-hours."]}}